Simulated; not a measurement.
{"formula": "Rb2Au3Tl", "space_group": "Pmma", "property": "Seebeck coefficient against doping and temperature", "of": {"carriers": "electrons"}, "method": {"name": "Boltzmann equation at a constant relaxation time, on HSE06's bands with spin–orbit coupling, as our own script fitted them to its levels and r²SCAN's", "program": "The DFT code and BoltzTraP2 26.3.1", "known_error": "In our tests on five undoped semimetals at 300 K, it had the wrong sign in two, and missed the measured coefficients by 8 to 79 μV/K, while it gave another, Fe₂VAl, a false gap of about 1 eV. In later tests with the DFT code on ScAs and WSi₂, whose bands overlap by over 1 eV, it had the right signs, and missed their small coefficients by up to 7 μV/K. Our only test on a doped crystal whose bands overlap by over 0.1 eV in r²SCAN was Cu₃SbSe₄, which is really a semiconductor, and there it missed measured coefficients by up to 370 μV/K. Our checks add no k-points between the lines that a note describes, so a value can occasionally be off by several times what they show, above all where many bands cross near an edge, as in a supercell."}, "notes": ["Each mass is that of one parabolic band with as many electrons and the same conductivity or Seebeck coefficient. Those are of the electrons alone, and count the undoped crystal's own among them.", "The values without an axis are for grains of all orientations side by side.", "While one sign of carrier conducts, the coefficient depends on how the relaxation time changes with energy, and not on its length. The second set of values has scattering in proportion to the density of states, which in doped crystals missed measurements by more, nearly always falling short, and sometimes had the wrong sign. Among undoped semimetals it had the measured sign in CoSi, NbP, NbAs, TaAs and ScAs, but on r²SCAN's bands not in Fe₂VAl.", "Doping only moves the Fermi level in the static crystal's bands, which is crude at 10²¹ per cm³. Phonon drag and polarons are left out, and whether the crystal can be so doped or so heated isn't calculated."], "caution": "Some of these results are doubtful; see the notes after them.", "values": {"net_doping_per_cm3": [1e+18, 1e+19, 1e+20, 1e+21], "seebeck_coefficient_microvolt_per_K": {"300 K": [-4, -4, -5, -21], "600 K": [-8, -8, -11, -35], "900 K": [-14, -15, -19, -44]}, "seebeck_coefficient_with_scattering_by_density_of_states_microvolt_per_K": {"300 K": [-2, -2, -4, 14], "600 K": [-3, -4, -5, 11], "900 K": [-6, -6, -5, 9]}, "seebeck_coefficient_by_axis_microvolt_per_K": {"a": {"300 K": [9, 10, 12, -23], "600 K": [24, 24, 23, -33], "900 K": [32, 32, 28, -34]}, "b": {"300 K": [-18, -18, -20, -21], "600 K": [-36, -36, -39, -38], "900 K": [-54, -54, -56, -50]}, "c": {"300 K": [-9, -9, -11, -18], "600 K": [-21, -21, -23, -32], "900 K": [-35, -35, -37, -44]}}, "conductivity_over_relaxation_time_1e18_per_ohm_m_s": {"300 K": [55, 55, 56, 88], "600 K": [56, 56, 57, 86], "900 K": [59, 59, 60, 86]}, "conductivity_over_relaxation_time_by_axis_1e18_per_ohm_m_s": {"a": {"300 K": [67, 67, 64, 63], "600 K": [68, 67, 64, 64], "900 K": [71, 70, 68, 67]}, "b": {"300 K": [52, 52, 56, 120], "600 K": [54, 54, 58, 110], "900 K": [57, 57, 61, 110]}, "c": {"300 K": [46, 46, 48, 83], "600 K": [47, 47, 49, 81], "900 K": [49, 49, 51, 79]}}, "undoped_seebeck_coefficient_microvolt_per_K": {"300 K": -4, "600 K": -8, "900 K": -14}, "undoped_seebeck_coefficient_with_scattering_by_density_of_states_microvolt_per_K": {"300 K": -2, "600 K": -3, "900 K": -6}, "undoped_seebeck_coefficient_by_axis_microvolt_per_K": {"a": {"300 K": 9, "600 K": 24, "900 K": 32}, "b": {"300 K": -18, "600 K": -36, "900 K": -54}, "c": {"300 K": -9, "600 K": -21, "900 K": -35}}, "undoped_conductivity_over_relaxation_time_1e18_per_ohm_m_s": {"300 K": 55, "600 K": 56, "900 K": 59}, "undoped_conductivity_over_relaxation_time_by_axis_1e18_per_ohm_m_s": {"a": {"300 K": 67, "600 K": 68, "900 K": 71}, "b": {"300 K": 52, "600 K": 54, "900 K": 57}, "c": {"300 K": 46, "600 K": 47, "900 K": 49}}, "undoped_carriers_of_each_sign_per_cm3": {"300 K": 2.1e+20, "600 K": 2.3e+20, "900 K": 2.7e+20}, "fermi_level_above_the_conduction_band_bottom_eV": {"300 K": [0.29, 0.29, 0.32, 0.57], "600 K": [0.29, 0.29, 0.32, 0.55], "900 K": [0.28, 0.29, 0.31, 0.54]}, "conductivity_mass_in_electron_masses": {"300 K": [0.22, 0.22, 0.23, 0.32], "600 K": [0.23, 0.23, 0.24, 0.34], "900 K": [0.25, 0.25, 0.26, 0.36]}, "seebeck_mass_in_electron_masses": {"300 K": [0.49, 0.49, 0.52, 0.73], "600 K": [0.52, 0.52, 0.54, 0.71], "900 K": [0.55, 0.56, 0.58, 0.7]}, "highest_power_factor_over_relaxation_time_1e10_W_per_m_K2_s": {"300 K": 3.8, "600 K": 10, "900 K": 17}, "doping_at_that_power_factor_per_cm3": {"300 K": 1e+21, "600 K": 1e+21, "900 K": 1e+21}, "seebeck_coefficient_at_that_power_factor_microvolt_per_K": {"300 K": -21, "600 K": -35, "900 K": -44}, "overlap_of_these_bands_eV": 0.54}, "structure": {"cell": {"a": 5.719, "b": 6.833, "c": 9.123}, "sites": [["Rb", "2e", 0.25, 0, 0.3709], ["Rb", "2f", 0.25, 0.5, 0.1317], ["Au", "2a", 0, 0, 0], ["Au", "4k", 0.25, 0.2087, 0.7849], ["Tl", "2f", 0.25, 0.5, 0.5736]], "relaxed_in": "r²SCAN", "starting_structure": "a measured one from the Crystallography Open Database"}, "ground_state": {"method": "r²SCAN", "program": "dft", "energy_above_hull_meV_per_atom": 0, "magnetic_order": "none"}, "notes_on_the_results": {"notes": ["The bands are r²SCAN's, corrected by a fit to HSE06's own levels at 48 k-points. Near the edges the fit misses a point that is left out of it by about 14 meV, on average.", "The bands have an overlap of 0.54 eV, against an overlap of 0.41 eV in r²SCAN with spin–orbit coupling. A narrow gap or an overlap can change much with the method, and these results with it. HSE06 was made self-consistent on a thin k-mesh, which can widen a narrow gap by about 0.05 eV.", "Within 0.3 eV of their bottom, the conduction bands have minima at a point near k = (0.44, 0, 0.5) (2 valleys) and at the zone-boundary point k = (0, 0.5, 0.5) (one valley, 0.24 eV higher). Here k is in the reciprocal axes of the conventional cell. Valleys with a barrier of under 15 meV between them count as one. Where two bands cross, the interpolation can make the crossing look like a valley.", "The sums count the calculated bands' states within 1.2 eV of the band edges, with BoltzTraP2's limit on the Fermi function's argument (fd._FD_XMAX) set to 60. For the second set, our script finds the mean squared velocity at each energy in bins of 0.005 meV, on up to eight randomly shifted k-meshes.", "BoltzTraP2 interpolated the bands from 1,665 k-points that symmetry leaves distinct, and misses further points near the edges by about 1 meV. The crystal's lattice planes lie up to 9.1 Å apart, so each k-point near a band edge was put on a line of 12 across the zone, at right angles to those planes. As a check, the sums were repeated with lines of half as many, and with a Fourier series that is smoother from one line to the next, and on a coarser mesh of the interpolated bands, each time with other random shifts. That changes the given tables of Seebeck coefficients and conductivities by 2% or less, with a coefficient's size taken as at least 86 μV/K and at most 500.", "If the real crystal has a gap, even HSE06 may leave it too narrow or closed, since the structure was relaxed without one, which can move the bonds that set it.", "The undoped crystal's own electrons and holes change the coefficient by 10 μV/K or more up to 10²⁰ per cm³ at 300 K, up to 10²⁰ at 600 K and up to 10²¹ at 900 K, and the second set's often at heavier doping and lower temperature too. Those values hang on the overlap, and on giving electrons and holes the same relaxation time.", "The undoped values hang on the overlap, and the coefficient above all on the assumption that electrons and holes have the same relaxation time.", "The highest power factor is sought among the dopings of 10¹⁷ to 10²¹ per cm³ that give the coefficient the carriers' own sign, and leave the Fermi level within 0.5 eV of the overlap. At 300, 600 and 900 K it is still rising at one of those limits. At 300, 600 and 900 K its coefficient is under 100 μV/K in size, so the carriers' own conduction of heat would leave a poor thermoelectric."]}, "run_times": {"this_property": ["r²SCAN+SOC single point with band energies, 16 runs (12 atoms, 160 k-points): from 21 s (bands at 3 k-points) to 1.9 min (bands at 81 k-points) on 16 vCPUs, summing to 12 min.", "Gaussian-process model of a hybrid's correction to the bands, 4 runs: 1 to 2 s each on 4 vCPUs (AMD EPYC), summing to 7 s.", "HSE06+SOC single point with band energies, 4 runs (12 atoms, 12 k-points, light settings): from 63 s (bands at 9 k-points) to 3.1 min (bands at 12 k-points) on 32 vCPUs, summing to 6.7 min.", "r²SCAN+SOC single point with band energies, 12 runs (12 atoms, 160 k-points): from 52 s (bands at 84 k-points) to 2.6 min (bands at 83 k-points) on 16 vCPUs (Intel Xeon), summing to 21 min.", "BoltzTraP2, band interpolation and Boltzmann transport, 4 runs (12 atoms, 9 bands): from 34 s to 86 s (both of those: 1,665 irreducible k-points) on 4 vCPUs (Intel Xeon), summing to 4.0 min.", "BoltzTraP2, band interpolation and search for valleys (12 atoms, 9 bands, 668 irreducible k-points): 17 s on 4 vCPUs (Intel Xeon).", "Together these used 13 vCPU-hours."]}}